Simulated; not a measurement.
{"formula": "Na2PbUSe4", "space_group": "P2/m", "property": "magnetic ground state among collinear orders", "method": {"name": "r²SCAN+rVV10", "program": "dft", "known_error": "On compounds of Ce, Yb and the actinides in our tests, it told rightly whether a magnet has a net moment or is an antiferromagnet in 29 of 41, and gave moments to 30 of 43 that have no magnetic order. Its competing phases and elements may have used any of our builds. Put on one zero, their energies agreed within 0.13 meV per atom in nine of ten, but about one magnetic run in fifty ended in another state."}, "notes": ["The moments are spins alone, and a site's is that within a sphere whose radius is about 0.4 of its atom's shortest bond.", "A label such as Se1 counts that element's sites, in the structure's order.", "The values with spin–orbit coupling rest on a further run, with no atom moved and the spins started along c. All the others leave it out. A small change in an actinide's spin doesn't show that the coupling matters little.", "A partly filled 5f shell has several states in r²SCAN, and a calculation can end in one that is up to 0.1 eV per atom above the lowest, with another gap and another ranking of the magnetic orders.", "The moments on uranium are the spins alone, without the orbital moment, which opposes the spin and is usually as large or larger. The real moments on uranium, and their order, may be quite different, or they may vanish.", "r²SCAN puts the filled 5f levels of uranium too high and the empty ones too low, so the real gap may be much wider than r²SCAN's."], "caution": "Some of these results are doubtful; see the notes after them.", "values": {"magnetic_order": "antiferromagnetic", "kind_of_order_is_decided_in_this_method": false, "net_moment_μB_per_formula_unit": 0.0, "site_moments_μB": {"U": [2.01, -2.01], "Se1": [0.05, -0.05], "Se2": [0.04, -0.04]}, "with_spin_orbit": {"sizes_of_spin_moments_μB": {"U": 1.89}}, "without_it_on_the_same_k_points": {"sizes_of_spin_moments_μB": {"U": 2.01}}, "list_of_orders": [{"order": "the ground state's order (spins opposed in none of the U–U pairs at 4.24 Å, all at 7.21 Å and all at 7.43 Å)", "energy_meV_per_magnetic_atom": -0.5}, {"order": "spins opposed in none of the U–U pairs at 4.24 Å, none at 7.21 Å and all at 7.43 Å", "energy_meV_per_magnetic_atom": -0.5}, {"order": "spins opposed in none of the U–U pairs at 4.24 Å, all at 7.21 Å and none at 7.43 Å", "energy_meV_per_magnetic_atom": 0.0}, {"order": "parallel spins", "energy_meV_per_magnetic_atom": 0}, {"order": "spins opposed in all of the U–U pairs at 4.24 Å, all at 7.21 Å and none at 7.43 Å", "energy_meV_per_magnetic_atom": 10.8}]}, "structure": {"cell": {"a": 7.207, "b": 4.244, "c": 7.431, "beta": 109.41}, "sites": [["Na", "1a", 0, 0, 0], ["Na", "1f", 0, 0.5, 0.5], ["Pb", "1e", 0.5, 0.5, 0], ["U", "1g", 0.5, 0, 0.5], ["Se", "2m", 0.2612, 0, 0.7295], ["Se", "2n", 0.264, 0.5, 0.2688]], "relaxed_in": "r²SCAN+rVV10", "starting_structure": "a calculated one from the Alexandria database"}, "ground_state": {"method": "r²SCAN+rVV10", "program": "dft", "energy_above_hull_meV_per_atom": 15}, "notes_on_the_results": {"notes": ["By their coarse meshes of k-points, the list's energies can be several meV off.", "The magnetic order is undecided, since the lowest states are too close to rank with confidence. One of them has a net moment of 2.0 μB per formula unit, and the values are for another. Spins are parallel out to 4.24 Å, and opposed in all of the U–U pairs at 7.21 Å and in all at 7.43 Å. The spins form alternating (1 0 −1) layers, 6.0 Å apart.", "This is the lowest state found from ten collinear starts. The list's distances and energies, per U, are from rougher runs with fewer k-points, on the structure relaxed from parallel spins. With the full k-points, and relaxed only where that promised a gain, this state lies 0.5 meV per U below parallel spins. Relaxing this order promised next to no gain, so its structure is the one to which the parallel start relaxed. The gap depends on the order: in r²SCAN+rVV10 and on the same k-points, another state, with a net moment of 2.0 μB per formula unit, has a gap that is 0.08 eV narrower. The list leaves out further states, from +5.4 up."]}}